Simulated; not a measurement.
{"material": "amorphous Fe₇₉B₈P₇Co₆", "nominal_atomic_percent": {"B": 8.0, "Co": 6.0, "Fe": 79.0, "P": 7.0}, "how_its_cells_were_made": "The learned potential PET-OMat-S 1.0 cooled 4 melts of about 100 atoms (starting temperature 2400 to 2600 K) at 65 to 71 K/ps, with its pressure corrected to DFT's, to 45% of their starting temperature, and then to 300 K in a few ps. VASP, in r²SCAN at one k-point, with collinear spin from a ferromagnetic start, then relaxed each glass's atoms and volume at 0 K. So fast a quench leaves more disorder than a real glass has, and the composition may really crystallise or unmix.", "cell": "Number 3 of 4. One cell's values scatter about the glass's.", "atoms_in_the_cell": {"B": 7, "Co": 6, "Fe": 77, "P": 7}, "structure": {"method": "A learned potential's quench, relaxed in r²SCAN by VASP.", "cubic_cell_side_angstrom": 10.34, "positions_angstrom": {"B": [[3.47, 5.67, 9.1], [8.52, 8.57, 1.92], [9.41, 9.79, 7.14], [3.78, 7.53, 1.58], [8.36, 4.81, 10.24], [0.92, 7.67, 3.37], [4.51, 8.61, 5.18]], "Co": [[5.98, 4.15, 7.06], [2.37, 4.36, 4.86], [5.2, 6.6, 2.67], [1.72, 0.6, 0.32], [6.68, 5.07, 1.54], [9.23, 5.16, 1.71]], "Fe": [[8.12, 5.68, 5.64], [2.54, 6.6, 2.9], [10.11, 3.98, 5.49], [9.18, 8.07, 8.59], [6.96, 3.57, 9.43], [10.16, 3.5, 0.51], [6.34, 7.69, 4.58], [3.91, 4.52, 2.91], [2.0, 8.94, 1.74], [6.31, 5.26, 4.23], [7.89, 5.81, 8.23], [5.71, 0.83, 2.2], [2.54, 9.29, 8.94], [5.95, 3.15, 3.23], [5.85, 9.28, 6.74], [7.85, 2.87, 1.51], [8.03, 6.7, 3.04], [2.6, 2.86, 1.09], [5.76, 1.69, 7.82], [9.72, 7.59, 4.73], [0.62, 8.34, 6.87], [7.85, 0.59, 6.04], [5.89, 10.09, 4.47], [10.16, 5.89, 9.74], [3.99, 5.31, 0.73], [6.56, 1.33, 10.21], [3.64, 0.26, 5.18], [0.97, 3.34, 3.13], [10.19, 10.04, 5.28], [0.02, 1.42, 1.76], [5.6, 1.95, 5.41], [9.0, 1.47, 9.95], [1.77, 0.1, 6.64], [8.5, 4.04, 3.59], [5.59, 7.32, 0.46], [9.7, 9.54, 0.48], [3.99, 0.2, 7.53], [9.99, 6.06, 7.04], [9.93, 1.73, 7.0], [1.45, 2.11, 5.32], [0.33, 10.33, 8.72], [7.85, 10.25, 8.36], [6.76, 7.87, 8.62], [6.46, 8.67, 2.3], [4.02, 6.57, 4.81], [3.64, 5.38, 7.08], [0.05, 7.27, 1.58], [9.61, 1.68, 4.13], [2.45, 1.74, 8.37], [3.58, 2.25, 3.67], [1.6, 6.41, 5.59], [7.99, 6.95, 0.35], [3.22, 8.15, 6.68], [4.12, 1.18, 10.02], [4.31, 7.59, 8.66], [1.88, 4.39, 9.53], [0.21, 5.62, 3.67], [8.14, 9.42, 3.99], [10.24, 9.49, 2.93], [2.08, 8.75, 4.6], [2.44, 6.97, 0.16], [7.8, 3.11, 5.73], [1.82, 6.66, 8.16], [8.1, 8.2, 6.43], [1.45, 5.07, 1.46], [4.22, 9.29, 0.57], [5.2, 3.22, 0.9], [5.82, 6.57, 6.68], [7.32, 9.33, 0.19], [3.57, 2.66, 6.54], [4.13, 3.51, 8.96], [5.64, 5.54, 9.14], [4.11, 8.89, 3.17], [1.43, 4.05, 7.18], [1.73, 0.66, 3.4], [9.34, 3.93, 8.33], [8.12, 0.41, 1.97]], "P": [[4.61, 4.15, 5.16], [5.54, 9.82, 9.06], [0.75, 8.15, 9.75], [3.43, 0.65, 1.88], [7.38, 1.52, 3.89], [0.57, 2.42, 9.08], [7.88, 2.19, 7.9]]}}, "density": {"method": "The volume that VASP's r²SCAN gave after the learned potential's quench.", "known_error": "Against 31 measured amorphous metals it was 3% high on average, and its root-mean-square error in a change was 9%.", "g_per_cm3": 7.43}}